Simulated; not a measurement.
{"step": "MoOBr2* → MoBr2* + O*", "face": "Mo(110)", "about": "Part of a network of reactions for the thermal atomic layer deposition of Mo on itself. The slab was cut from the crystal at rev-vdW-DF2's lattice (a = 3.149 Å), and is 6.7 Å thick, with its lowest 50% of atoms held. In rev-vdW-DF2's tests of this slab with Cl, CO and an adatom, a finer k-mesh than the energies' moved an energy of adsorption by up to 0.03 eV (1.5%), a wider cell (where the site was the same) by 0.02 eV (0.8%), and more held layers by 0.02 eV (0.9%), where the percentages are of those energies' mean size. ", "method": "Plane-wave PAW DFT in our DFT code. rev-vdW-DF2 made the structures and vibrations, from starts that learned potentials proposed, and r²SCAN+rVV10, optB88-vdW and RPBE are single points on those structures. optB88-vdW is close kin to rev-vdW-DF2, so their agreement shows little, and RPBE has no dispersion, so it binds large fragments too weakly. A star marks what is adsorbed. Each fragment is alone in its cell on a clean face, where a film that grows is crowded and rough. Energies are electronic, with no zero-point energy unless they say so. The slab is Mo64, with its lowest 32 atoms held, in a cell of 1.12 nm² by 25 Å, with a dipole correction. Its k-mesh is 2×2 shifted for structures and 3×3 for energies, which are extrapolated from a Gaussian smearing of 0.2 eV. Each energy had a search for lower electronic states. rev-vdW-DF2's also tested for a magnet, and the other methods have spin only where it found one. Wavenumbers are with the slab held still, so by the reduced mass the stretch of a bond to one of its atoms is too low, by up to about half where that atom is much the lighter. Reactants and products are each at their lowest found, and apart, from runs that aren't among those timed here. Atoms count as bonded within 1.22 times the sum of their covalent radii plus 0.1 Å, and hollows of different stacking aren't told apart.", "search": "The learned potential PET-MAD began 18 scans and 40 guesses with the bonds half made, and refined the lowest, which it also tried at 24 other places. Another learned potential climbed from 32 copies of the lowest tops. DFT tried 4 of the lowest paths, and a lower one may exist. Moves between sites and conformers are taken to be faster than the step. One calculator jumped between all these structures, which is the likely cause of any warning on its trajectory's energy.", "known_errors": ["Against 15 barriers of small molecules on Ru, Rh, Ir and NiAl, derived from measurements (three are those of functionals that match molecular beams, one of them RPBE), the mean absolute error was 0.41 eV (46% of the mean size) in rev-vdW-DF2, 0.50 (55%) in r²SCAN+rVV10, 0.35 (39%) in optB88-vdW and 0.16 (18%) in RPBE. On average rev-vdW-DF2 put the 7 from the gas 0.56 eV (77%) too low, the 5 splittings on the surface 0.29 eV (31%) too low and the 3 recombinations 0.28 eV (22%) too high. In rev-vdW-DF2, 29 differences between them of over 0.2 eV (0.87 on average) were 58% off, and 86% had the right sign. So rev-vdW-DF2 missed our pass mark (0.2 eV and 25%, with differences under 50% off and 85% right in sign). RPBE met it. Trends between faces are barely tested. No measured case had a halogen, a precursor or a large ligand, or was on Mo or a silicide.", "In all 26 whole reactions that were checked against tabulated enthalpies (of metal halides, carbonyls and RuO₄), all four methods put the way from the gaseous precursor to the film too far uphill, by a mean 1.6 to 1.9 eV a molecule (47% to 57% of the mean size). Their spread doesn't show this error, and how it's shared among the steps is unknown.", "A random 162 steps were searched again on PET-MAD alone, about three times as hard and from another seed. In rev-vdW-DF2 its top was over 0.1 eV lower (about 14% of a typical barrier) in 24, and that much higher in 11. Only 10 of the lower ones were converged saddles that lead to the products, and those were at most 0.5 eV lower.", "As a test of the program alone, VASP made r²SCAN+rVV10 single points on the same structures for 1099 steps of smaller fragments without spin. Its barriers differed from our DFT code's by a mean 0.004 eV (0.6% of their mean size), and by at most 0.03."], "outcome": "The top is a saddle that was converged on DFT's forces, with a negative curvature along its mode. DFT relaxations from its two sides gave the structures before and after it. Those could stop at 0.05 eV/Å, so either may be a shelf and no true minimum.", "top_above_the_reactants_eV": {"rev-vdW-DF2": 0.0, "r²SCAN+rVV10": 0.0, "optB88-vdW": -0.01, "RPBE": -0.01, "range": "0.01 eV, of values near zero (0.01 eV without RPBE)"}, "reaction_energy_eV": {"rev-vdW-DF2": -0.72, "r²SCAN+rVV10": -0.61, "optB88-vdW": -0.79, "RPBE": -0.98, "range": "0.37 eV, 48% of their mean size (0.18 eV without RPBE)", "signs": "agree"}, "rates": {"about": "By transition-state theory, at kT/h over the highest in free energy of the top and the two sides, with no tunnelling, diffusion or count of equivalent paths. Where two fragments meet, a constant is per site, and is to be multiplied by both coverages. The adsorbate's atoms vibrate harmonically on a rigid slab, with imaginary modes and those under 50 cm⁻¹ raised to that, which understates the entropy of what is loosely bound.", "°C": [200, 300, 400], "forward": {"rev-vdW-DF2_zero_point_change_to_the_top_eV": 0.0, "rev-vdW-DF2_prefactor_over_the_top_at_300_°C_per_s": "1.5e+12", "log10_rate_constant_per_s": {"rev-vdW-DF2": [12.2, 12.2, 12.2], "r²SCAN+rVV10": [12.2, 12.2, 12.2], "optB88-vdW": [12.3, 12.3, 12.2], "RPBE": [12.3, 12.3, 12.3], "range": [0.1, 0.1, 0.1], "range_without_RPBE": [0.1, 0.1, 0.0]}}, "backward": {"rev-vdW-DF2_zero_point_change_to_the_top_eV": -0.02, "rev-vdW-DF2_prefactor_over_the_top_at_300_°C_per_s": "3.2e+12", "log10_rate_constant_per_s": {"rev-vdW-DF2": [5.0, 6.4, 7.3], "r²SCAN+rVV10": [6.2, 7.3, 8.1], "optB88-vdW": [4.3, 5.7, 6.8], "RPBE": [2.3, 4.1, 5.4], "range": [3.9, 3.2, 2.7], "range_without_RPBE": [1.9, 1.6, 1.3]}}}, "in_rev-vdW-DF2": {"apart": {"MoOBr2*": "Mo to 4 Mo; Br to 3 Mo (×2); O to 3 Mo", "MoBr2*": "Mo to 4 Mo; Br to 1 Mo (×2)", "O*": "O to 3 Mo"}, "along_the_path": {"before": {"eV_against_the_top_on_the_structures_mesh": 0.0, "parting_Mo1–O4_Å": 2.3, "bonded": "Mo to 4 Mo; Br to 3 Mo (×2); O to 3 Mo"}, "top": {"eV_against_the_top_on_the_structures_mesh": 0.0, "parting_Mo1–O4_Å": 2.46, "bonded": "Mo to 4 Mo; Br to 3 Mo (×2); O to 3 Mo"}, "after": {"eV_against_the_top_on_the_structures_mesh": -0.06, "parting_Mo1–O4_Å": 3.08, "bonded": "Mo to 3 Mo; Br to 3 Mo (×2); O to 3 Mo"}}, "at_the_top": {"bonds_to_the_slab_Å": {"Mo1–Mo(s)": [2.43, 2.54, 2.54, 3.21], "Br2–Mo(s)": [2.78, 2.78, 2.83], "Br3–Mo(s)": [2.77, 2.84, 2.92], "O4–Mo(s)": [2.08, 2.1, 2.12]}, "own_bonds_Å": {"Mo1–Br2": 2.78, "Mo1–Br3": 2.69, "Mo1–O4": 2.46}, "bader_charge_e": -1.73, "bader_charges_e": {"Mo1": 0.42, "Br2": -0.53, "Br3": -0.52, "O4": -1.1}, "work_function_eV": {"clean": 4.84, "with_it": 4.33}, "d_band_centre_of_the_bonded_atoms_when_clean_eV": -0.21, "largest_move_of_a_slab_atom_Å": 0.16, "wavenumbers_cm-1": "43 52 68 86 91 111 134 177 208 261 324 450", "structure_Å": "Mo1 0.00 0.00 1.86; Br2 -1.08 2.52 2.27; Br3 0.48 -2.60 2.36; O4 2.41 0.04 1.36; Mo(s) -0.74 -1.64 0.07; Mo(s) -1.59 0.88 0.09; Mo(s) 2.13 -1.67 0.14; Mo(s) 1.16 0.98 -0.03; Mo(s) -2.54 3.51 0.06; Mo(s) 0.25 3.49 0.03; Mo(s) 0.31 -4.24 0.05; Mo(s) 3.86 0.88 0.12"}}, "doubts": ["Some of these results are doubtful; see the notes after them."], "notes_on_the_results": {"doubts": ["On a rigid slab the saddle has no imaginary mode, so its lowest one is left out of the rates."]}, "run_times": ["a search for a fragment's poses with the learned potential PET-MAD (68 atoms): 330 s on 16 vCPUs (AMD EPYC).", "a search for a step's saddles with the learned potential PET-MAD (68 atoms): 430 s on 16 vCPUs (AMD EPYC).", "rev-vdW-DF2 search for a saddle and its ends in our DFT code, with the learned potential PET-MAD choosing the steps, 2 runs (68 atoms): 573 to 1,828 s each on 16 vCPUs (AMD EPYC).", "rev-vdW-DF2 relaxation of a slab in our DFT code (64 atoms): 29 s on 16 vCPUs (AMD EPYC).", "rev-vdW-DF2 single point on a slab in our DFT code, with a search for lower electronic states, 3 runs (64 to 68 atoms): 20 to 448 s each on 16 vCPUs (AMD EPYC).", "r²SCAN+rVV10 single point on a slab in our DFT code, with a search for lower electronic states, 2 runs (64 to 68 atoms): 166 to 174 s each on 16 vCPUs (AMD EPYC).", "optB88-vdW single point on a slab in our DFT code, with a search for lower electronic states, 2 runs (64 to 68 atoms): 41 to 61 s each on 16 vCPUs (AMD EPYC).", "RPBE single point on a slab in our DFT code, with a search for lower electronic states, 2 runs (64 to 68 atoms): 45 to 51 s each on 16 vCPUs (AMD EPYC, Intel Xeon).", "searches for saddles and their ends with a learned potential, and not DFT (68 atoms): 23 s on one shared H100.", "rev-vdW-DF2 force constants of an adsorbate by finite differences in our DFT code (68 atoms): 436 s on 16 vCPUs (AMD EPYC)."]}